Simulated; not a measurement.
{"formula": "CaCuTeF", "space_group": "P4/nmm", "property": "Seebeck coefficient against doping and temperature", "of": {"carriers": "electrons"}, "method": {"name": "Boltzmann equation at a constant relaxation time, on r²SCAN's bands with spin–orbit coupling", "program": "The DFT code and BoltzTraP2 26.3.1", "known_error": "In our only tests with gaps over 1 eV in r²SCAN, on three oxides and TiCoSb, whose gaps reach 2.2 eV, it fell short of all 14 measured coefficients, typically by a third. Our checks add no k-points between the lines that a note describes, so a value can occasionally be off by several times what they show, above all where many bands cross near an edge, as in a supercell."}, "notes": ["Each mass is that of one parabolic band with as many electrons and the same conductivity or Seebeck coefficient.", "The values without an axis are for grains of all orientations side by side.", "While one sign of carrier conducts, the coefficient depends on how the relaxation time changes with energy, and not on its length. The second set of values has scattering in proportion to the density of states, which in doped crystals missed measurements by more, nearly always falling short, and sometimes had the wrong sign.", "Doping only moves the Fermi level in the static crystal's bands, which is crude at 10²¹ per cm³. Phonon drag and polarons are left out, and whether the crystal can be so doped or so heated isn't calculated.", "The remaining notes are on the crystal's structure and ground state.", "r²SCAN puts Cu's and Ag's filled d levels too high, so such a compound's gap is typically 0.6 to 1.1 eV too narrow, and can close.", "With spin–orbit coupling a gap in r²SCAN is usually too narrow, so it needn't be nearer the real one than the gap without."], "caution": "Some of these results are doubtful; see the notes after them.", "values": {"net_doping_per_cm3": [1e+18, 1e+19, 1e+20, 1e+21], "seebeck_coefficient_microvolt_per_K": {"300 K": [-675, -477, -283, -116], "600 K": [-774, -576, -379, -193], "900 K": [-828, -629, -431, -239]}, "seebeck_coefficient_with_scattering_by_density_of_states_microvolt_per_K": {"300 K": [-620, -422, -229, -66], "600 K": [-708, -510, -313, -129], "900 K": [-767, -569, -372, -184]}, "seebeck_coefficient_by_axis_microvolt_per_K": {"a": {"300 K": [-680, -482, -288, -122], "600 K": [-784, -586, -389, -204], "900 K": [-840, -642, -444, -252]}, "c": {"300 K": [-668, -470, -275, -106], "600 K": [-754, -556, -359, -170], "900 K": [-799, -600, -402, -208]}}, "conductivity_over_relaxation_time_1e18_per_ohm_m_s": {"300 K": [0.025, 0.25, 2.5, 24], "600 K": [0.022, 0.22, 2.2, 21], "900 K": [0.019, 0.19, 1.9, 18]}, "conductivity_over_relaxation_time_by_axis_1e18_per_ohm_m_s": {"a": {"300 K": [0.023, 0.23, 2.3, 23], "600 K": [0.022, 0.22, 2.2, 21], "900 K": [0.02, 0.2, 2.0, 19]}, "c": {"300 K": [0.028, 0.28, 2.8, 25], "600 K": [0.023, 0.23, 2.2, 20], "900 K": [0.017, 0.17, 1.7, 16]}}, "fermi_level_above_the_conduction_band_bottom_eV": {"300 K": [-0.14, -0.08, -0.01, 0.08], "600 K": [-0.33, -0.22, -0.09, 0.04], "900 K": [-0.56, -0.38, -0.2, -0.01]}, "conductivity_mass_in_electron_masses": {"300 K": [1.1, 1.1, 1.1, 1.2], "600 K": [1.3, 1.3, 1.3, 1.4], "900 K": [1.5, 1.5, 1.5, 1.6]}, "seebeck_mass_in_electron_masses": {"300 K": [4.1, 4.1, 4.1, 4.3], "600 K": [4.4, 4.4, 4.4, 4.5], "900 K": [4.4, 4.4, 4.4, 4.4]}, "highest_power_factor_over_relaxation_time_1e10_W_per_m_K2_s": {"300 K": 32, "600 K": 78, "900 K": 100}, "doping_at_that_power_factor_per_cm3": {"300 K": 9e+20, "600 K": 1e+21, "900 K": 1e+21}, "seebeck_coefficient_at_that_power_factor_microvolt_per_K": {"300 K": -125, "600 K": -193, "900 K": -239}, "gap_of_these_bands_eV": 2.06}, "structure": {"origin_choice": 2, "cell": {"a": 4.064, "c": 9.116}, "sites": [["Ca", "2c", 0.25, 0.25, 0.364], ["Cu", "2a", 0.75, 0.25, 0], ["Te", "2c", 0.25, 0.25, 0.8142], ["F", "2b", 0.75, 0.25, 0.5]], "relaxed_in": "r²SCAN", "starting_structure": "a calculated one from the Alexandria database"}, "ground_state": {"method": "r²SCAN", "program": "dft", "energy_above_hull_meV_per_atom": 49, "magnetic_order": "none"}, "notes_on_the_results": {"notes": ["The bands have a gap of 2.06 eV, against a gap of 2.22 eV without spin–orbit coupling.", "Within 0.3 eV of their bottom, the conduction bands have minima at a point near k = (0.36, 0, 0.5) (4 valleys), at M (one valley, shared by 2 bands), at Γ (one valley, 0.04 eV higher), at Γ (one valley, 0.06 eV higher) and further off at other points. Here k is in the reciprocal axes of the conventional cell. Valleys with a barrier of under 15 meV between them count as one. Where two bands cross, the interpolation can make the crossing look like a valley.", "The sums count the calculated bands' states within 1.2 eV of the band edges, with BoltzTraP2's limit on the Fermi function's argument (fd._FD_XMAX) set to 60. For the second set, our script finds the mean squared velocity at each energy in bins of 0.005 meV, on up to eight randomly shifted k-meshes.", "BoltzTraP2 interpolated the bands from 1,233 k-points that symmetry leaves distinct, and misses further points near the edges by about 1 meV. The crystal's lattice planes lie up to 9.1 Å apart, so each k-point near a band edge was put on a line of 16 across the zone, at right angles to those planes. As a check, the sums were repeated with lines of half as many, and with a Fourier series that is smoother from one line to the next, each time with other random shifts. That changes the given tables of Seebeck coefficients and conductivities by 1% or less, with a coefficient's size taken as at least 86 μV/K and at most 500.", "The highest power factor is sought among the dopings of 10¹⁷ to 10²¹ per cm³ that give the coefficient the carriers' own sign, and leave the Fermi level within 0.5 eV of the gap. At 600 and 900 K it is still rising at one of those limits."]}, "run_times": {"this_property": ["r²SCAN+SOC single point with band energies, 3 runs (8 atoms, 64 k-points): from 15 s (bands at 40 k-points) to 48 s (bands at 185 k-points) on 16 vCPUs (Intel Xeon), summing to 1.7 min.", "r²SCAN+SOC single point with band energies, 4 runs (8 atoms, 64 k-points, bands at 222 k-points): 83 s to 2.0 min each on 4 vCPUs (Intel Xeon), summing to 7.2 min.", "BoltzTraP2, band interpolation and Boltzmann transport, 3 runs (8 atoms, 8 bands): from 15 s (650 irreducible k-points) to 31 s (1,233 irreducible k-points) on 4 vCPUs (AMD EPYC), summing to 61 s.", "BoltzTraP2, band interpolation and search for valleys (8 atoms, 8 bands, 351 irreducible k-points): 5 s on 4 vCPUs (AMD EPYC).", "Together these used 60 vCPU-minutes."]}}